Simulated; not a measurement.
{"formula": "Sc5Si2Te2", "space_group": "Cmce", "property": "relaxed structure and formation energy", "method": {"name": "r²SCAN", "program": "dft", "known_error": "On compounds other than oxides and halides in our tests, it missed measured formation enthalpies by 0.06 eV per atom and volumes by 1.6% on average. Its competing phases and elements may have used any of our builds. Put on one zero, their energies agreed within 0.13 meV per atom in nine of ten, but about one magnetic run in fifty ended in another state."}, "notes": ["A learned potential took the relaxation's first steps, and DFT finished it. No distortion of lower symmetry was looked for, except any that an order of spins or orbitals brings, so the crystal may be unstable against one.", "The values with spin–orbit coupling rest on a further run, with no atom moved and the spins started along c. All the others leave it out.", "The hull is built from a list of measured and predicted phases of these elements, in the same method. Most of those were relaxed by a learned potential and then loosely by DFT, which in a few left the potential's cell as it was.", "In our tests the cohesive energies of 22 transition metals missed by 0.4 eV per atom on average, and a compound carries its elements' errors in proportion.", "The states at the Fermi level are averaged over about 0.1 eV.", "A label such as Sc1 counts that element's sites, in the structure's order.", "The formation energy is relative to hcp Sc (ferromagnetic in r²SCAN, unlike the real metal; the moments lower that metal by about 40 meV per Sc atom), diamond Si and trigonal Te.", "Our list of phases has no other structure of this formula, so none was compared.", "r²SCAN can give a metal moments that are too large, or that the real one lacks, and can choose the wrong order."], "structure": {"cell": {"a": 14.37, "b": 7.334, "c": 7.324}, "sites": [["Sc", "4a", 0, 0, 0], ["Sc", "16g", 0.1217, 0.1647, 0.3331], ["Si", "8f", 0, 0.1297, 0.6278], ["Te", "8d", 0.2063, 0, 0]], "relaxed_in": "r²SCAN", "before_relaxation": {"source": "a calculated one from the Alexandria database", "space_group": "Cmce", "cell": {"a": 14.387, "b": 7.301, "c": 7.316}, "sites": [["Sc", "4a", 0, 0, 0], ["Sc", "16g", 0.1227, 0.1655, 0.3327], ["Si", "8f", 0, 0.1301, 0.6283], ["Te", "8d", 0.2063, 0, 0]]}}, "values": {"formation_energy_eV_per_atom": -1.063, "energy_above_hull_meV_per_atom": 1, "cohesive_energy_eV_per_atom": 4.84, "band_gap_eV": 0.0, "states_at_fermi_level_per_eV_per_atom": 0.61, "unenhanced_sommerfeld_coefficient_mJ_per_K2_per_mol_of_atoms": 1.44, "density_g_per_cm3": 4.61, "volume_Å3_per_atom": 21.44, "magnetic_order": "ferromagnetic", "kind_of_order_is_decided_in_this_method": true, "net_moment_μB_per_formula_unit": 1.96, "formation_energy_with_spin_orbit_eV_per_atom": -1.058, "band_gap_with_spin_orbit_eV": 0.0, "states_at_fermi_level_with_spin_orbit_per_eV_per_atom": 0.6, "dimensions_of_bonding": 3, "is_polar": false, "nearest_neighbours_Å": {"Si–Si": 2.67, "Sc–Si": 2.76, "Sc–Te": 2.96}, "neighbours": {"Sc1": "4 Si (2 at 2.87 and 2 at 2.89 Å), 2 Te at 2.96 Å and 8 Sc (4 at 3.24 and 4 at 3.26 Å)", "Sc2": "3 Si (1 at 2.76 and 2 at 2.79 Å), 3 Te (1 at 2.98, 1 at 3.00 and 1 at 3.01 Å) and 4 Sc at 3.24 to 3.50 Å", "Si": "1 Si at 2.67 Å and 8 Sc at 2.76 to 2.89 Å", "Te": "7 Sc at 2.96 to 3.01 Å"}, "lowest_mixture_of_other_formulas": [{"formula": "Sc5Si3", "space_group": "P6_3/mcm", "share_of_atoms": 0.593, "formation_energy_eV_per_atom": -0.81, "structure_is_from": "the Materials Project"}, {"formula": "Sc5Te6", "space_group": "P-3m1", "share_of_atoms": 0.407, "formation_energy_eV_per_atom": -1.433, "structure_is_by_analogy": true}], "energy_above_that_mixture_meV_per_atom": 1}, "notes_on_the_results": {"notes": ["Through its 2 Te, Sc1 shares corners with 12 Sc (Sc–Te–Sc 66 to 145°). Through its 3 Te, Sc2 shares edges with 2 Sc, and corners with 14 Sc (Sc–Te–Sc 66 to 146°). That count leaves out Si.", "The relaxed crystal is itself among the listed phases, one from Alexandria."]}, "run_times": {"relaxation_and_ground_state": ["The learned potential PET-MAD, first guess at the structure, which DFT may not use (18 atoms): 13 s on 4 vCPUs (AMD EPYC).", "r²SCAN single point, 2 runs (18 atoms): 17 s (3×3×3 k-mesh, spin-polarised) and 19 s (90 k-points, light settings) on 4 vCPUs (AMD EPYC).", "r²SCAN single point, 15 runs (spin-polarised): from 13 s (18 atoms, 90 k-points, light settings) to 88 s (36 atoms, 128 k-points) on 16 vCPUs, summing to 7.0 min.", "r²SCAN relaxation, 3 runs (spin-polarised): from 27 s (18 atoms, 96 k-points, 5 steps) to 2.0 min (36 atoms, 128 k-points, 4 steps) on 16 vCPUs (AMD EPYC), summing to 4.0 min.", "r²SCAN single point with band energies (18 atoms, 256 k-points, bands at 127 k-points, spin-polarised): 52 s on 16 vCPUs (AMD EPYC).", "r²SCAN single point with density of states (18 atoms, 48 k-points, 384-point k-mesh for the density of states, spin-polarised): 24 s on 16 vCPUs (AMD EPYC).", "r²SCAN+SOC single point with density of states (18 atoms, 48 k-points, 384-point k-mesh for the density of states): 4.8 min on 16 vCPUs (AMD EPYC).", "Together these used 4.6 vCPU-hours."]}}